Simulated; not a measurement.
{"formula": "C18H18O2S2", "space_group": "P2_1/c", "property": "refractive index and optical absorption", "method": {"name": "r²SCAN+rVV10 by independent particles, moved to HSE06's gap, without excitons, local fields, phonons or spin–orbit coupling", "program": "dft", "known_error": "In our tests on three crystals of molecules or rare-gas atoms the refractive index was 6 to 9% too high, partly because their relaxed cells are denser than the measured ones."}, "notes": ["Local fields, which are strong in a molecule or a molecular ion, would lower the index most along its bonds, and can halve the birefringence, though they hardly changed a carbonate's.", "The onsets rest on HSE06's gap, which is too narrow in such crystals, and leave out excitons, which lower a real edge and so take back much of that error, or reverse it. In our two tests, that gap lay 0.3 and 0.4 eV above the measured edge of absorption.", "Coordinates of k are in the reciprocal axes of the conventional cell.", "The remaining notes are on the crystal's structure and ground state.", "In a crystal of molecules, the gap in r²SCAN+rVV10 was typically 35 to 45% narrower than by G₀W₀ in our tests."], "values": {"refractive_index_at_long_wavelengths": 1.82, "electronic_permittivity": 3.3, "refractive_index_at_589_nm": 1.87, "refractive_index_at_589_nm_by_polarisation": {"along a": 1.83, "along b": 1.83, "perpendicular to the ab plane": 1.95}, "birefringence_at_long_wavelengths": 0.118, "birefringence_at_589_nm": 0.12, "abbe_number": 19, "onset_of_direct_absorption_at_1_per_μm_eV": 4.16, "onset_above_band_gap_eV": 0.19, "onset_of_direct_absorption_at_10_per_μm_eV": 4.16, "direct_absorption_at_589_nm_per_μm": 0, "efficiency_of_an_ideal_solar_cell_0.5_μm_thick_by_direct_absorption_percent": 0.0}, "structure": {"cell": {"a": 13.012, "b": 4.807, "c": 12.99, "beta": 107.2}, "sites": [["C", "4e", 0.0195, 0.0885, 0.4607], ["C", "4e", 0.0912, 0.5793, 0.9101], ["C", "4e", 0.2457, 0.2043, 0.8972], ["C", "4e", 0.2736, 0.5067, 0.2296], ["C", "4e", 0.3004, 0.011, 0.8417], ["C", "4e", 0.323, 0.7037, 0.1823], ["C", "4e", 0.3803, 0.6629, 0.4055], ["C", "4e", 0.3997, 0.6176, 0.7459], ["C", "4e", 0.4297, 0.6413, 0.8577], ["H", "4e", 0.0495, 0.6696, 0.1028], ["H", "4e", 0.0487, 0.7603, 0.8671], ["H", "4e", 0.0645, 0.2685, 0.5028], ["H", "4e", 0.1637, 0.6507, 0.9708], ["H", "4e", 0.2157, 0.1349, 0.6786], ["H", "4e", 0.302, 0.7172, 0.0954], ["H", "4e", 0.4021, 0.6408, 0.4923], ["H", "4e", 0.4368, 0.4621, 0.7081], ["H", "4e", 0.4919, 0.507, 0.9069], ["O", "4e", 0.2725, 0.2339, 0.9946], ["S", "4e", 0.1336, 0.1139, 0.3106]], "relaxed_in": "r²SCAN+rVV10", "starting_structure": "a measured one from the Crystallography Open Database"}, "ground_state": {"method": "r²SCAN+rVV10", "program": "dft", "energy_above_hull_meV_per_atom": 146, "magnetic_order": "none"}, "notes_on_the_results": {"notes": ["Every transition is moved up by 0.81 eV, which makes the least direct gap 4.16 eV, as in HSE06. The band gap in HSE06 is 3.97 eV, and without phonons nothing is absorbed between the two.", "The transition across r²SCAN+rVV10's least direct gap, at the zone-boundary point k = (0, 0.5, 0.5), is allowed: its Kane energy 2|p|²/m is 1.12 eV, as a mean over polarisations. Several states lie at each end, and the Kane energy is summed over those at one end.", "Some polarisation reaches 1 per μm at 4.16 eV, and at 4.29 eV all of them do, a spread of 0.13 eV. The first polarisation lies along b and the last nearly perpendicular to the ab plane, 90° apart.", "Up to 11 eV, the mean ε₂, smoothed by 0.1 eV, has 5 peaks, of which the lowest in energy and the most prominent are 2.9 at 4.4 eV, 3.6 at 5.0 eV, 3.1 at 6.4 eV and 2.1 at 7.1 eV.", "The remaining notes are on the crystal's structure and ground state.", "Its volume ends 5% smaller than in the measured structure from which it began. The calculation leaves out thermal and zero-point expansion."]}, "run_times": {"this_property": ["HSE06 single point with band energies (80 atoms, 8 k-points, bands at 5 k-points): 33 s on 32 vCPUs (Intel Xeon).", "r²SCAN+rVV10 single point with independent-particle optics (80 atoms, 24 k-points, 12-point k-mesh for the optics, 304 bands, k·p interpolation between the k-points): 1.7 min on 16 vCPUs (Intel Xeon).", "r²SCAN+rVV10 single point with independent-particle optics (80 atoms, 24 k-points, 1 k-point for the optics, 111 empty bands): 48 s on 16 vCPUs (Intel Xeon).", "Together these used 57 vCPU-minutes."]}}